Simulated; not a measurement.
{"formula": "HfB2O5", "space_group": "P2_1/c", "property": "a first look at the mean thermal expansion and, from orthorhombic up, each axis's", "method": {"name": "quasi-harmonic phonons in a learned potential, starting from the crystal as relaxed in r²SCAN", "program": "the learned potential PET-MAD", "settings": {"potential": "PET-MAD"}, "run_in": "PET-MAD", "by_quantity": ["bulk modulus: PET-MAD, Reuss's bound at 300 K, on a structure that the potential relaxed and DFT didn't", "Grüneisen parameter: PET-MAD, quasi-harmonic to first order, on a structure that the potential relaxed and DFT didn't, at 300 K", "heat capacity: PET-MAD, quasi-harmonic to first order, at constant pressure, on a structure that the potential relaxed and DFT didn't, at 300 K", "linear thermal expansion: PET-MAD, quasi-harmonic to first order, on a structure that the potential relaxed and DFT didn't, at 300 K; a mean over directions", "mean linear thermal expansion: PET-MAD, quasi-harmonic to first order, on a structure that the potential relaxed and DFT didn't; a mean over directions"], "in_general": "The potential, not DFT, relaxes the crystal, whose phonons are calculated with it pulled and pushed. Grüneisen's relation gives the expansion, at the volume of 0 K. A potential's phonons can change erratically with strain. Which axis expands most is often wrong. The potential gives the forces and stresses. Our own scripts relax the crystal and take its compliance and force constants by finite differences, phonopy interpolates those, and the scripts sum over the modes.", "caveats": ["This first-order formula was chosen here over the full quasi-harmonic one because it matched measured expansions better, and this crystal may have been among those compared."]}, "values": {"mean_linear_thermal_expansion_at_300_K_by_a_learned_potential_in_10⁻⁶/K": 4.6, "mean_linear_thermal_expansion_from_300_to_1000_K_by_a_learned_potential_in_10⁻⁶/K": 6.4, "mean_Grüneisen_parameter_at_300_K_by_a_learned_potential": 1.14, "thermal_pressure_coefficient_at_300_K_by_a_learned_potential_in_MPa/K": 3.09, "Reuss_bulk_modulus_at_300_K_by_a_learned_potential_in_GPa": "222.0 (and 231.4 at 0 K without vibrations)", "heat_capacity_at_constant_pressure_at_300_K_by_a_learned_potential_in_J/(K·mol_of_atoms)": 14.0, "thermal_expansion_along_a_at_300_K_by_a_learned_potential_in_10⁻⁶/K": null, "thermal_expansion_along_b_at_300_K_by_a_learned_potential_in_10⁻⁶/K": null, "thermal_expansion_along_c_at_300_K_by_a_learned_potential_in_10⁻⁶/K": null}, "structure": {"cell": {"a": 4.384, "b": 6.906, "c": 8.97, "beta": 90.72}, "sites": [["Hf", "4e", 0.0012, 0.1123, 0.1707], ["B", "4e", 0.4643, 0.0869, 0.6664], ["B", "4e", 0.4727, 0.7293, 0.5764], ["O", "4e", 0.2132, 0.5903, 0.8206], ["O", "4e", 0.2315, 0.5971, 0.532], ["O", "4e", 0.3051, 0.1551, 0.8082], ["O", "4e", 0.3294, 0.6047, 0.1503], ["O", "4e", 0.3471, 0.2217, 0.5547]], "relaxed_in": "r²SCAN", "starting_structure": "a calculated one from the Materials Project"}, "notes_on_the_results": {"notes": ["Thermal expansion, quasi-harmonic to first order, in the learned potential PET-MAD, which learned r²SCAN. The potential itself relaxed the crystal, to 8.46 Å³ per atom, and every value here is for that structure, which DFT didn't relax. The phonons are on a dense mesh, with the crystal pulled and pushed a little. This tool gives the axes only where the symmetry is clearly orthorhombic or higher. It leaves out electrons, spins, defects, melting and other changes of phase, and any anharmonicity beyond the modes' shift with strain.", "At 300 K the mean linear coefficient is 4.6 × 10⁻⁶/K. The mean coefficient is 1.6 at 100 K, 3.3 at 200 K, 5.5 at 400 K, 6.1 at 500 K, 6.8 at 700 K, 7.2 at 1000 K and 7.4 at 1300 K, and averages 6.4 from 300 to 1000 K. The modes and the stiffness are kept as at 0 K, so a real crystal's coefficient usually rises further when hot.", "At 300 K the coefficient is the mean Grüneisen parameter, 1.14, times the heat capacity, 2.70 J/(K cm³), over three times the bulk modulus, 223.8 GPa by Reuss's bound, all at the volume that zero-point motion gives at 0 K. The first two multiply to the thermal pressure coefficient, by which the pressure rises at fixed volume: 3.09 MPa/K.", "The lowest third of the modes, at 243 cm⁻¹ on average and with 56% of their kinetic energy on O, have a Grüneisen parameter of 1.35, and add 2.9 × 10⁻⁶/K to the mean coefficient. For the middle third (570 cm⁻¹, 86% on O) those are 0.85 and 1.1, and for the highest (952 cm⁻¹, 54% on B) 1.07 and 0.6.", "Zero-point motion changes the static crystal's volume by +0.91%, and warming to 300 K by a further +0.22%. That takes the bulk modulus from the static crystal's 231.4 GPa to 222.0. The heat capacity at 300 K is 13.9 J/(K·mol of atoms) at constant volume, and 14.0 at constant pressure."]}, "run_times": {"this_calculation": ["The learned potential PET-MAD, relaxation (32 atoms): 26 s on 4 vCPUs (AMD EPYC).", "The learned potential PET-MAD, relaxation, and quasi-harmonic phonons in supercells (32-atom unit cell): 3.0 min on 16 vCPUs (AMD EPYC).", "Together these used 49 vCPU-minutes."]}}